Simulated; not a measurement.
{"formula": "Cd5OS4", "space_group": "I-4m2", "property": "point defect", "of": {"defect": "interstitial H"}, "method": {"name": "HSE06 supercell at one k-point, with the atoms held where r²SCAN left them after a search in PBEsol, and corrected for its size", "program": "VASP 6.6.1, with our DFT code for the band gap and the permittivities, and pydefect 0.10.1 for the correction", "known_error": "Hydrogen's levels were 0.09 eV from measured ones on average in eight semiconductors."}, "notes": ["Charges from +1 to −1 were calculated, in a supercell of 90 atoms whose images lie 12.3 Å apart. There, at one mean-value k-point, away from Γ, VASP relaxed eleven defect structures with PBEsol, and then, with r²SCAN, the best at each charge that the defect held. A relaxation stops, often at its first step in the second functional, once it is predicted to gain under 4 meV more in the first or 8 meV in the second, and that gain is counted. One that runs out of steps may have up to 50 meV left. The size correction (after Kumagai and Oba) uses a static permittivity of 9.7 to 10.2 by axis.", "Only its likeliest places were calculated, so a lower one may have been missed. Only the nearest neighbours are listed, so longer bonds may be left out.", "A shallow level's depth isn't the hybrid's own, since the model takes its mass and permittivity from the study in r²SCAN.", "The remaining notes are on the crystal's structure and ground state.", "The gap of an oxide of Zn, Cd, In or tetravalent Sn in r²SCAN is often half the real one."], "caution": "Some of these results are doubtful; see the notes after them.", "values": {"host_band_gap_eV": 1.74, "stable_charges": [1, 0], "transition_levels": [{"charges": "+1/0", "above_valence_band_eV": 1.72, "below_conduction_band_eV": 0.02, "kind": "shallow donor"}]}, "structure": {"cell": {"a": 4.093, "c": 27.639}, "sites": [["Cd", "2a", 0, 0, 0], ["Cd", "4e", 0, 0, 0.2165], ["Cd", "4e", 0, 0, 0.3913], ["O", "2c", 0, 0.5, 0.25], ["S", "4f", 0, 0.5, 0.0543], ["S", "4f", 0, 0.5, 0.6627]], "relaxed_in": "r²SCAN", "starting_structure": "a calculated one, made by putting other elements into a structure from the Materials Project or the Crystallography Open Database and relaxing it with the learned potential PET-OMat"}, "ground_state": {"method": "r²SCAN", "program": "our DFT code", "energy_above_hull_meV_per_atom": 48, "magnetic_order": "none"}, "notes_on_the_results": {"notes": ["VASP then ran HSE06 on two of the defect's structures and on the perfect cell, with the atoms held. Those are the states that were stable in r²SCAN or might become so, and the hybrid hasn't tested any other charge. The valence-band top is the perfect cell's highest level, moved by r²SCAN's step from its k-point to the true top, and the gap of 1.7 eV is HSE06's by our DFT code.", "As the Fermi level rises through the gap, the defect's charge goes from +1 to 0. (+1/0) is shallow: no deeper state of its electron was found, and a hydrogen-like model with a calculated band mass of 0.16 free-electron masses binds it by roughly 0.022 eV. No negative state was found to be stable in the gap.", "Counting from the valence-band top, the study from r²SCAN's energies, in the same gap, has (+1/0) shallow, about 0.022 eV from the conduction-band bottom by a hydrogen-like model.", "At a charge of +1, it has 1 O at 0.96 Å, and one Cd atom has moved 1.0 Å away from it.", "In HSE06 some of the charge is in a band at a charge of 0, so that state is left out.", "These further numbers aren't settled. A state at a charge of 0 isn't counted, since some of the charge is in a band. If it is counted, then by HSE06's own states, at +1 and 0, (+1/0) lies 0.51 eV inside the conduction band. The energy of so spread an electron depends on the cell. At its one k-point, the perfect crystal's lowest empty level lies 0.72 eV above the conduction-band bottom, and the electron gains up to 0.06 eV by exchange with itself."]}, "run_times": {"this_property": ["Our DFT code, r²SCAN single point (10 atoms, 49 k-points): 9 s on 4 vCPUs (AMD EPYC).", "Our DFT code, HSE06 single point with band energies (10 atoms, 81 k-points, bands at 1 k-point): 65 s on 16 vCPUs (AMD EPYC).", "Our DFT code, r²SCAN single point with band energies (10 atoms, 147 k-points, bands at 4 k-points): 14 s on 4 vCPUs (AMD EPYC).", "Our DFT code, r²SCAN DFPT Γ-point phonons, permittivity and Born charges with their ground state (10 atoms, 128 k-points, further k-points of its own for the field's response): 92 s on 16 vCPUs (AMD EPYC).", "pydefect, finite-size charge corrections, 12 runs: 2 to 3 s each on 4 vCPUs (AMD EPYC), summing to 35 s.", "Its runs, timed or not, include those on the perfect crystal, and the semilocal search for the defect's structures."]}}